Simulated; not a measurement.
{"formula": "MgHg3S4", "space_group": "P-43m", "property": "phonon spectrum", "method": {"name": "harmonic phonons by finite displacements in r²SCAN+rVV10", "program": "The DFT code for the forces and phonopy 4.13 for the interpolation, with our own scripts for the force constants and sums", "known_error": "In our tests of r²SCAN on insulators without moments, the highest optical frequency at Γ, without any longitudinal shift, was typically 1.3% from the measured one (91 crystals) and the entropy at 298 K 1.2% (62), with nine in ten within about 6 and 4%, but one soft polar mode was 30% too low."}, "notes": ["The force constants are from frozen waves at 4 distinct wavevectors, on a superlattice that is at least 11 Å across.", "The LO–TO splitting is from Born charges and ε∞ found by perturbation theory with r²SCAN.", "The optical frequencies at Γ are without the shift of the longitudinal modes.", "The sums over the modes are given whether or not the crystal survives to each temperature, and leave out anharmonicity and thermal expansion.", "An instability between the calculated wavevectors could be missed, as could a weak one to a uniform strain.", "The Debye temperature is that of a Debye spectrum with the same mean frequency, and can lie far from the usual one, which rests on the sound waves.", "The dispersion's lines are in the reciprocal axes of the conventional cell, and run from Γ up to the wave that doubles the primitive cell. A point with * is interpolated, which is least sure for the lowest branches, and can make a real mode imaginary. At ζ = 0 the longitudinal modes have their shift for that direction.", "The values leave out spin–orbit coupling.", "The remaining notes are on the crystal's structure and ground state.", "Without spin–orbit coupling, a narrow gap in r²SCAN+rVV10 of a compound of Sb, Te, Hg or Tl can be too wide as well as too narrow."], "values": {"has_imaginary_modes": false, "highest_frequency_cm-1": 364, "optical_frequencies_at_gamma_cm-1": [15, 15, 15, 40, 40, 40, 143, 143, 143, 218, 218, 218, 259, 259, 259, 281, 281, 285, 338, 338, 338], "highest_longitudinal_frequency_at_gamma_cm-1": 357, "frequencies_at_zone_boundary_cm-1": {"R": [17, 17, 17, 20, 20, 40, 40, 40, 89, 156, 156, 156, 217, 217, 218, 218, 218, 287, 287, 287, 298, 338, 338, 338], "M": [21, 23, 29, 29, 35, 48, 48, 62, 84, 155, 155, 168, 214, 228, 246, 246, 259, 261, 280, 280, 283, 336, 336, 356], "X": [23, 23, 25, 29, 29, 46, 59, 59, 74, 157, 159, 159, 222, 222, 255, 255, 268, 268, 270, 274, 280, 334, 334, 364]}, "dispersion_cm-1": {"(ζ, 0, 0)": {"ζ = 0": [0, 0, 0, 15, 15, 15, 40, 40, 45, 143, 143, 158, 218, 218, 255, 259, 259, 259, 281, 281, 285, 338, 338, 357], "ζ = 1/8*": [11, 11, 17, 18, 18, 23, 44, 44, 47, 145, 145, 158, 218, 218, 256, 259, 259, 260, 280, 281, 283, 337, 337, 358], "ζ = 1/4*": [19, 19, 21, 23, 23, 39, 51, 51, 56, 150, 150, 158, 220, 220, 257, 257, 260, 263, 277, 280, 281, 336, 336, 360], "ζ = 3/8*": [22, 22, 24, 27, 27, 44, 57, 57, 69, 156, 156, 157, 222, 222, 256, 256, 264, 266, 273, 276, 280, 335, 335, 363], "ζ = 1/2": [23, 23, 25, 29, 29, 46, 59, 59, 74, 157, 159, 159, 222, 222, 255, 255, 268, 268, 270, 274, 280, 334, 334, 364]}, "(ζ, ζ, 0)": {"ζ = 0": [0, 0, 0, 15, 15, 15, 40, 40, 45, 143, 143, 158, 218, 218, 255, 259, 259, 259, 281, 281, 285, 338, 338, 357], "ζ = 1/8*": [13, 18, 20, 21, 21, 31, 42, 47, 54, 145, 147, 159, 218, 219, 257, 257, 259, 262, 280, 280, 282, 337, 338, 358], "ζ = 1/4*": [21, 22, 26, 30, 31, 43, 45, 59, 71, 150, 156, 159, 219, 224, 247, 255, 259, 269, 277, 279, 280, 337, 337, 358], "ζ = 3/8*": [22, 24, 28, 31, 36, 46, 48, 63, 81, 153, 157, 165, 218, 232, 235, 249, 260, 268, 276, 280, 282, 336, 337, 356], "ζ = 1/2": [21, 23, 29, 29, 35, 48, 48, 62, 84, 155, 155, 168, 214, 228, 246, 246, 259, 261, 280, 280, 283, 336, 336, 356]}, "(ζ, ζ, ζ)": {"ζ = 0": [0, 0, 0, 15, 15, 15, 40, 40, 45, 143, 143, 158, 218, 218, 255, 259, 259, 259, 281, 281, 285, 338, 338, 357], "ζ = 1/8*": [16, 16, 19, 23, 23, 39, 44, 44, 61, 147, 147, 160, 219, 219, 256, 260, 260, 260, 280, 280, 281, 337, 337, 358], "ζ = 1/4*": [22, 22, 22, 29, 29, 47, 47, 51, 83, 154, 154, 162, 220, 220, 245, 249, 249, 266, 283, 283, 283, 337, 337, 356], "ζ = 3/8*": [20, 21, 21, 25, 25, 44, 44, 48, 88, 156, 156, 159, 218, 218, 228, 229, 229, 278, 286, 286, 292, 337, 337, 347], "ζ = 1/2": [17, 17, 17, 20, 20, 40, 40, 40, 89, 156, 156, 156, 217, 217, 218, 218, 218, 287, 287, 287, 298, 338, 338, 338]}}, "density_of_states": {"bin_width_cm-1": 20, "percent_of_modes": [1, 20, 12, 3, 2, 0, 0, 10, 3, 0, 3, 9, 8, 10, 8, 0, 8, 4, 0]}, "mean_frequency_cm-1": 173, "mean_frequency_by_element_cm-1": {"Mg": 255, "Hg": 55, "S": 241}, "debye_temperature_of_the_mean_frequency_K": 332, "widest_gap_cm-1": 54, "branch_groups": [{"branches": 9, "range_cm-1": [0, 89], "kinetic_energy_percent": {"Hg": 89}}, {"branches": 3, "range_cm-1": [143, 168], "kinetic_energy_percent": {"S": 48, "Mg": 34, "Hg": 19}}, {"branches": 9, "range_cm-1": [214, 298], "kinetic_energy_percent": {"S": 94}}, {"branches": 3, "range_cm-1": [334, 364], "kinetic_energy_percent": {"Mg": 55, "S": 45}}], "zero_point_energy_meV_per_atom": 32.2, "vibrational_free_energy_meV_per_atom": {"50 K": 30, "100 K": 22, "200 K": -4, "298 K": -40, "600 K": -193, "1000 K": -456}, "vibrational_entropy_J_per_K_mol_atoms": {"50 K": 10.0, "100 K": 18.3, "200 K": 31.0, "298 K": 39.9, "600 K": 56.6, "1000 K": 69.1}, "isochoric_heat_capacity_J_per_K_mol_atoms": {"50 K": 9.4, "100 K": 15.1, "200 K": 21.1, "298 K": 23.0, "600 K": 24.4, "1000 K": 24.8}, "isochoric_specific_heat_at_298_K_J_per_g_K": 0.244, "mean_on_site_force_constant_N_per_m": {"Mg": 108, "Hg": 70, "S": 119}, "rms_displacement_along_one_axis_at_298_K_Å": {"Mg": 0.131, "Hg": 0.19, "S": 0.137}, "rms_displacement_along_one_axis_at_0_K_Å": {"Mg": 0.062, "Hg": 0.049, "S": 0.055}}, "structure": {"cell": {"a": 5.83}, "sites": [["Mg", "1a", 0, 0, 0], ["Hg", "3c", 0, 0.5, 0.5], ["S", "4e", 0.2422, 0.2422, 0.2422]], "relaxed_in": "r²SCAN+rVV10", "starting_structure": "a calculated one from the Alexandria database"}, "ground_state": {"method": "r²SCAN+rVV10", "program": "dft", "energy_above_hull_meV_per_atom": 54, "magnetic_order": "none"}, "notes_on_the_results": {"notes": ["The zone's boundary is listed only where a wave doubles the cell. The softest mode there has 92% of its kinetic energy on Hg. Hg moves furthest."]}, "run_times": {"this_property": ["r²SCAN+rVV10 single point (8 atoms, 256 k-points): 10 s on 4 vCPUs (AMD EPYC).", "r²SCAN+rVV10 single point, 14 runs: from 12 s (8 atoms, 256 k-points) to 33 s (16 atoms, 128 k-points) on 16 vCPUs, summing to 5.3 min.", "r²SCAN DFPT permittivity and Born charges with their ground state (8 atoms, 256 k-points, 9×9×9 k-mesh for the density and further k-points of its own for the field's response): 37 s on 16 vCPUs (AMD EPYC).", "phonopy, phonon spectrum and thermal properties from given force constants (8 atoms): 1 s on 4 vCPUs (Intel Xeon).", "phonopy, phonon density of states from given force constants (8 atoms): 1 s on 4 vCPUs (Intel Xeon).", "phonopy, phonon dispersion from given force constants (8 atoms): 1 s on 4 vCPUs (Intel Xeon).", "Together these used 96 vCPU-minutes."]}}